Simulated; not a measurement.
{"formula": "RbPbI3", "space_group": "Pnma", "property": "electric field gradients and quadrupole couplings", "method": {"name": "r²SCAN+rVV10", "program": "dft", "known_error": "In our tests on 74 crystals, 83 quadrupole couplings of various elements lay typically 10% from the measured ones, and within 25% four times in five, though small ones can be far off."}, "notes": ["The gradients are for atoms at rest. Vzz is the tensor's principal value of largest size. A coupling is the size of eQVzz/h, for the isotope's tabulated quadrupole moment Q (Stone, IAEA, INDC(NDS)-0833, 2021). A site's number counts its element's sites in the structure's order.", "Spin–orbit coupling is left out, which can move the gradients at and beside Pb and I. In our tests it moved some heavy elements' by next to nothing, and Bi's in Bi₂Se₃ by over half.", "We haven't compared a gradient at Pb with measurement, so the known error doesn't cover it.", "The remaining notes are on the crystal's structure and ground state.", "Without spin–orbit coupling, the gap in r²SCAN+rVV10 of a halide of Tl or Pb is typically about 10% too narrow.", "With spin–orbit coupling a gap in r²SCAN+rVV10 is usually too narrow, so it needn't be nearer the real one than the gap without."], "caution": "The crystal's structure or ground state is in some doubt; see the notes after the results.", "values": {"sites": {"Rb": {"Vzz_1e21_V_per_m2": 0.63, "asymmetry": 0.75, "isotope": "87Rb", "quadrupole_coupling_size_MHz": 2.03, "highest_NQR_line_MHz": 1.11}, "Pb": {"Vzz_1e21_V_per_m2": -8.69, "asymmetry": 0.55}, "I1": {"Vzz_1e21_V_per_m2": 20.8, "asymmetry": 0.47, "Vzz_axis": "towards a neighbouring Pb", "isotope": "127I", "quadrupole_coupling_size_MHz": 345, "highest_NQR_line_MHz": 99.6}, "I2": {"Vzz_1e21_V_per_m2": -19.6, "asymmetry": 0.34, "Vzz_axis": "at 83° to its shortest bond (to Pb)", "isotope": "127I", "quadrupole_coupling_size_MHz": 326, "highest_NQR_line_MHz": 95.7}, "I3": {"Vzz_1e21_V_per_m2": -4.07, "asymmetry": 0.78, "Vzz_axis": "at 79° to its shortest bond (to Pb)", "isotope": "127I", "quadrupole_coupling_size_MHz": 67.7, "highest_NQR_line_MHz": 18.6}}}, "structure": {"cell": {"a": 10.233, "b": 4.769, "c": 17.35}, "sites": [["Rb", "4c", 0.0866, 0.25, 0.1748], ["Pb", "4c", 0.3342, 0.25, 0.9412], ["I", "4c", 0.1917, 0.25, 0.7847], ["I", "4c", 0.3429, 0.25, 0.5104], ["I", "4c", 0.4722, 0.25, 0.1165]], "relaxed_in": "r²SCAN+rVV10", "starting_structure": "a calculated one from the Materials Project"}, "ground_state": {"method": "r²SCAN+rVV10", "program": "dft", "energy_above_hull_meV_per_atom": 0, "magnetic_order": "none"}, "notes_on_the_results": {"notes": ["By Löwdin's projections, I1's p orbital along the axis of Vzz holds 1.69 electrons, and the two across it 1.91 each on average; I2's p orbital along the axis of Vzz holds 1.92 electrons, and the two across it 1.75 each on average; I3's p orbital along the axis of Vzz holds 1.81 electrons, and the two across it 1.77 each on average. These counts move charge from anions to cations, so they compare only between sites with like neighbours, and to about 0.03 electron. In our tests such counts followed large changes of a gradient, but not always those of about 10%.", "The remaining notes are on the crystal's structure and ground state.", "The ground state's band edges weren't searched for again with spin–orbit coupling, so its gap with that may be too wide."]}, "run_times": {"this_property": ["r²SCAN+rVV10 single point with electric field gradients (20 atoms, 48 k-points): 22 s on 16 vCPUs (AMD EPYC).", "r²SCAN+rVV10 single point (20 atoms, 48 k-points): 27 s on 16 vCPUs (AMD EPYC).", "Together these used 13 vCPU-minutes."]}}